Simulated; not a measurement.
{"formula": "Y2ZnIn2", "space_group": "C2/m", "property": "magnetic ground state among collinear orders", "method": {"name": "r²SCAN", "program": "dft", "known_error": "On metals with no moment on V to Ni or in an f shell in our tests, it told rightly whether a magnet has a net moment or is an antiferromagnet in 4 of 7, gave moments to 7 of 18 that have no magnetic order, and made weak magnets' moments several times too large. Its competing phases and elements may have used any of our builds. Put on one zero, their energies agreed within 0.13 meV per atom in nine of ten, but about one magnetic run in fifty ended in another state."}, "notes": ["The moments are spins alone, and a site's is that within a sphere whose radius is about 0.4 of its atom's shortest bond.", "A label such as Y1 counts that element's sites, in the structure's order.", "The polarisation is averaged over about 0.1 eV."], "caution": "Some of these results are doubtful; see the notes after them.", "structure": {"cell": {"a": 11.104, "b": 4.582, "c": 10.906, "beta": 116.89}, "sites": [["Y", "4i", 0.0124, 0, 0.3307], ["Y", "4i", 0.1812, 0, 0.0994], ["Zn", "4i", 0.2786, 0, 0.6632], ["In", "4i", 0.3523, 0, 0.4353], ["In", "4i", 0.4748, 0, 0.1196]], "relaxed_in": "r²SCAN", "starting_structure": "a calculated one from the Alexandria database"}, "values": {"magnetic_order": "ferromagnetic", "kind_of_order_is_decided_in_this_method": true, "net_moment_μB_per_formula_unit": 0.56, "magnetisation_T": 0.053, "site_moments_μB": {"Y1": 0.09, "Y2": 0.14}, "spin_polarisation_at_fermi_level_percent": 28, "list_of_orders": [{"order": "parallel spins", "energy_meV_per_magnetic_atom": 0}, {"order": "no moments", "energy_meV_per_magnetic_atom": 17.3}]}, "ground_state": {"method": "r²SCAN", "program": "dft", "energy_above_hull_meV_per_atom": 33}, "notes_on_the_results": {"notes": ["By their coarse meshes of k-points, the list's energies can be several meV off.", "DFT often gives a metal weak moments that the real one lacks, so this one's may not be real.", "This is the lowest state found from seven collinear starts. The list's distances and energies, per Y, are from rougher runs with fewer k-points, on the structure relaxed from parallel spins. With the two compared states relaxed and with the full k-points, the best other state lies 14.3 meV per Y higher."]}}